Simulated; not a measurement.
{"formula": "AsTeSe2", "space_group": "P1", "property": "second-order optical susceptibility", "method": {"name": "r²SCAN perturbation theory to third order, for the electrons at low frequency with the ions held, on the structure from r²SCAN+rVV10", "program": "The DFT code, with our own scripts for the figures over directions", "known_error": "In our tests on CdTe, ZnGeP₂, GaAs and ZnO, whose gaps in r²SCAN are under 1.5 eV, the largest entries were 1.2, 1.2, 1.35 and 3.2 times those measured with infrared light (ZnO's by Zu et al., arXiv:2304.14532), and a smaller entry was far rougher."}, "notes": ["The response has local fields but no excitons, and keeps r²SCAN's own gap, which is about 1.1 eV on its k-mesh, though a mesh can miss the band edges.", "d is half of χ⁽²⁾, in Voigt's notation with x along a and y in the plane of a and b. Symmetry, and Kleinman's at low frequency, gives the entries that aren't listed, and all change sign in the inverted crystal.", "A powder's d is Kurtz and Perry's root mean square over orientations, which ignores phase matching. The largest d is a size, without its sign.", "The values leave out spin–orbit coupling.", "The remaining notes are on the crystal's structure and ground state.", "Without spin–orbit coupling, a narrow gap in r²SCAN+rVV10 of a compound of Sb, Te, Hg or Tl can be too wide as well as too narrow."], "caution": "The crystal's structure or ground state is in some doubt; see the notes after the results.", "values": {"powder_d_pm_per_V": 47.9, "largest_d_with_pump_and_harmonic_polarised_alike_pm_per_V": 81.7, "light_polarised_for_that_d": "at θ = 57° from z and φ = 132° from x", "d_pm_per_V": {"d11": 48.8, "d12": 44.3, "d23": -34.9, "d14": 13.6, "d33": -12.7, "d31": -10.5, "d22": 9.75, "d32": -9.02, "d16": 3.38, "d13": 0.73}, "refractive_indices_for_light_polarised": {"at θ = 82° from z and φ = −14° from x": 2.556, "at θ = 53° from z and φ = −110° from x": 2.838, "at θ = 38° from z and φ = 87° from x": 3.123}, "miller_ratio_pm_per_V": 0.133}, "structure": {"cell": {"a": 4.731, "b": 6.494, "c": 9.32, "alpha": 83.84, "beta": 103.87, "gamma": 113.53}, "sites": [["As", "1a", 0, 0, 0], ["As", "1a", 0.3457, 0.4919, 0.7896], ["Te", "1a", 0.1882, 0.0903, 0.4046], ["Te", "1a", 0.127, 0.4928, 0.3755], ["Se", "1a", -0.1098, 0.4771, 0.5986], ["Se", "1a", 0.0659, 0.3917, -0.0098], ["Se", "1a", 0.5315, 0.8936, 0.8015], ["Se", "1a", 0.7211, 0.8827, 0.1993]], "relaxed_in": "r²SCAN+rVV10", "starting_structure": "a calculated one from the Alexandria database"}, "ground_state": {"method": "r²SCAN+rVV10", "program": "dft", "energy_above_hull_meV_per_atom": 67, "magnetic_order": "none"}, "notes_on_the_results": {"notes": ["Miller's ratio is the powder's d over the cube of the mean linear susceptibility. The run bounds its own numerical error at 0.19 pm/V in an entry of d.", "The remaining notes are on the crystal's structure and ground state.", "The crystal's relaxation moved far from the starting structure."]}, "run_times": {"this_property": ["r²SCAN DFPT Raman tensors and χ⁽²⁾ with their ground state (8 atoms, 60 k-points, 192-point k-mesh for the density and further k-points of its own for the field's response): 8.1 min on 16 vCPUs (AMD EPYC)."]}}